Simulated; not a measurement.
{"formula": "SrCaZr2O6", "space_group": "Cmmm", "property": "Seebeck coefficient against doping and temperature", "of": {"carriers": "electrons"}, "method": {"name": "Boltzmann equation at a constant relaxation time, on r²SCAN's bands with spin–orbit coupling", "program": "The DFT code and BoltzTraP2 26.3.1", "known_error": "In our only tests with gaps over 1 eV in r²SCAN, on three oxides and TiCoSb, whose gaps reach 2.2 eV, it fell short of all 14 measured coefficients, typically by a third."}, "notes": ["BoltzTraP2 interpolated the bands from 265 k-points that symmetry leaves distinct, and misses further points near the edges by about 2 meV.", "Each mass is that of one parabolic band with as many electrons and the same conductivity or Seebeck coefficient.", "The values without an axis are for grains of all orientations side by side.", "While one sign of carrier conducts, the coefficient depends on how the relaxation time changes with energy, and not on its length. The second set of values has scattering in proportion to the density of states, which in doped crystals missed measurements by more, nearly always falling short, and sometimes had the wrong sign.", "The highest power factor is sought among the dopings of 10¹⁷ to 10²¹ per cm³ that give the coefficient the carriers' own sign, and leave the Fermi level within 0.5 eV of the gap.", "Doping only moves the Fermi level in the static crystal's bands, which is crude at 10²¹ per cm³. Phonon drag and polarons are left out, and whether the crystal can be so doped or so heated isn't calculated.", "The remaining notes are on the crystal's structure and ground state.", "The gap in r²SCAN is typically 20 to 30% too narrow, by our tests."], "values": {"net_doping_per_cm3": [1e+18, 1e+19, 1e+20, 1e+21], "seebeck_coefficient_microvolt_per_K": {"300 K": [-489, -297, -134, -36], "600 K": [-596, -399, -212, -71], "900 K": [-654, -456, -263, -102]}, "seebeck_coefficient_with_scattering_by_density_of_states_microvolt_per_K": {"300 K": [-400, -214, -87, -19], "600 K": [-522, -328, -155, -40], "900 K": [-587, -390, -204, -60]}, "seebeck_coefficient_by_axis_microvolt_per_K": {"a": {"300 K": [-500, -308, -141, -37], "600 K": [-605, -408, -218, -72], "900 K": [-660, -462, -268, -103]}, "b": {"300 K": [-483, -292, -133, -36], "600 K": [-594, -397, -211, -70], "900 K": [-652, -454, -262, -99]}, "c": {"300 K": [-487, -295, -131, -36], "600 K": [-593, -396, -209, -71], "900 K": [-652, -454, -262, -103]}}, "conductivity_over_relaxation_time_1e18_per_ohm_m_s": {"300 K": [0.045, 0.45, 4.5, 42], "600 K": [0.044, 0.44, 4.4, 42], "900 K": [0.044, 0.44, 4.4, 41]}, "conductivity_over_relaxation_time_by_axis_1e18_per_ohm_m_s": {"a": {"300 K": [0.028, 0.28, 3.1, 32], "600 K": [0.031, 0.31, 3.1, 31], "900 K": [0.031, 0.31, 3.1, 31]}, "b": {"300 K": [0.034, 0.34, 3.3, 31], "600 K": [0.033, 0.33, 3.3, 31], "900 K": [0.032, 0.32, 3.2, 30]}, "c": {"300 K": [0.072, 0.72, 7.1, 64], "600 K": [0.07, 0.7, 6.9, 64], "900 K": [0.068, 0.68, 6.7, 63]}}, "fermi_level_above_the_conduction_band_bottom_eV": {"300 K": [-0.07, -0.01, 0.08, 0.33], "600 K": [-0.21, -0.09, 0.05, 0.32], "900 K": [-0.38, -0.19, 0.0, 0.3]}, "conductivity_mass_in_electron_masses": {"300 K": [0.63, 0.63, 0.63, 0.66], "600 K": [0.63, 0.63, 0.63, 0.67], "900 K": [0.64, 0.64, 0.65, 0.68]}, "seebeck_mass_in_electron_masses": {"300 K": [0.96, 0.99, 1.1, 1.2], "600 K": [1.1, 1.1, 1.1, 1.2], "900 K": [1.2, 1.2, 1.2, 1.2]}, "highest_power_factor_over_relaxation_time_1e10_W_per_m_K2_s": {"300 K": 8.1, "600 K": 24, "900 K": 44}, "doping_at_that_power_factor_per_cm3": {"300 K": 1e+20, "600 K": 3e+20, "900 K": 7e+20}, "seebeck_coefficient_at_that_power_factor_microvolt_per_K": {"300 K": -115, "600 K": -126, "900 K": -126}, "gap_of_these_bands_eV": 3.82}, "structure": {"cell": {"a": 8.048, "b": 8.118, "c": 4.16}, "sites": [["Sr", "2a", 0, 0, 0], ["Ca", "2b", 0.5, 0, 0], ["Zr", "4f", 0.25, 0.25, 0.5], ["O", "4e", 0.25, 0.25, 0], ["O", "4h", 0.3187, 0, 0.5], ["O", "4j", 0, 0.1853, 0.5]], "relaxed_in": "r²SCAN", "starting_structure": "a calculated one from the Alexandria database"}, "ground_state": {"method": "r²SCAN", "program": "dft", "energy_above_hull_meV_per_atom": 56, "magnetic_order": "none"}, "notes_on_the_results": {"notes": ["The bands have a gap of 3.82 eV, against a gap of 3.84 eV without spin–orbit coupling.", "Within 0.3 eV of their bottom, the conduction bands have minima at Γ (one valley) and at Γ (one valley, 0.05 eV higher)."]}, "run_times": {"this_property": ["r²SCAN+SOC single point with band energies, 3 runs (10 atoms, 64 k-points): from 24 s (bands at 63 k-points) to 40 s (bands at 76 k-points) on 16 vCPUs (Intel Xeon), summing to 1.7 min.", "BoltzTraP2, band interpolation and Boltzmann transport (10 atoms, 12 bands, 265 irreducible k-points): 7 s on 4 vCPUs (Intel Xeon).", "BoltzTraP2, band interpolation and search for valleys (10 atoms, 12 bands, 265 irreducible k-points): 3 s on 4 vCPUs (Intel Xeon).", "Together these used 28 vCPU-minutes."]}}